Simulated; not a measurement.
{"title": "Diffusion of Au through Ti₅Si₃, by Ti vacancies", "series": ["Au in silicides, on a metal's site", "Guests in Ti₅Si₃, on the Ti site"], "method": "Plane-wave PAW DFT in our DFT code, in a neutral periodic cell of the ideal crystal, of fixed size, at 0 K, with no zero-point energy or spin–orbit coupling. The learned potential PET-OMat-S 1.0 proposed starting structures, and gives none of the values. r²SCAN relaxed them with quicker settings: a 2×2×2 k-mesh, a smearing of 0.2 eV, coarser grids, larger cores for a host's late metals, and plane waves that fade out around 390 eV. r²SCAN's energies are single points at those structures, on a 5×5×5 mesh (interpolated from a coarser one) with that cutoff at 450 eV and a search for lower electronic and magnetic states, and are extrapolated from a smearing of 0.1 eV to none. PBEsol, RPBE and optB86b-vdW gave single points on the coarse mesh, with spin only where r²SCAN has moments and with those structures stretched to each one's own lattice, and take r²SCAN's correction for the mesh.", "search": "The potential found 26 forms and tried 93 paths between them. r²SCAN then made 16 relaxations, screened the saddles that could matter by single points, and made 4 climbing-image elastic bands, from bent starts. No saddle's vibrations were calculated. The search allows one vacancy, within 5.7 Å of the guest, and at most one host atom on a wrong site, so it leaves out clusters of vacancies. This is diffusion through the perfect lattice, while in a real film grain boundaries are often much faster.", "definitions": "The migration barrier is the highest saddle of the lowest path found on which the guest can travel without end, over the defect's lowest form. The pair has to travel as a whole, so the vacancy must also get round the guest, or leave it and come back. A binding energy is positive where the two attract. The activation energies are the highest saddle over the lone guest on its site, with and without the cost of making the vacancy, and hold at low temperature while few guests are paired. But where a vacancy costs less than the binding energy, most guests on these sites are paired in equilibrium, so the one with equilibrium vacancies counts from the pair, and equals the migration barrier. Clusters aren't allowed for. A guest that prefers another sort of site has to pay that difference too. A removed host atom goes to a reservoir at either of two limits. Each is where the host meets that pure element (hexagonal close-packed Ti; diamond-cubic Si) or, if that comes first, where the other element's vacancies cost nothing. Each method has its own limits, which are named as in r²SCAN. These are outer bounds, which ignore antisites, the host's other compounds and any that the guest would form. A relaxation volume is by how much the defect would swell the crystal at a fixed shape (which the bulk modulus also assumes), and directions are on the conventional cell's three axes.", "known_errors": "Against measurements, the main method's activation energies with equilibrium vacancies, taken at a pure element's chemical potential or midway between the two and not at these records' narrower limits, were 51% off on average (2.25 eV, and at worst 101% too high, for Mo in MoSi₂) for 10 cases in TiC, ZrC, NbC, NiAl, MoSi₂, TiSi₂, CoSi₂ and TiN, and 9 were too high. That misses our mark for the values. The other functionals erred alike. The cell's size and the search's limits explain a part. The rest, which wasn't tested, is probably that real samples are off stoichiometry, and diffuse by clusters of defects or along boundaries. So diffusion in a real film may be many decades faster. The barrier wasn't checked apart from the other terms. In tests, a final mesh 1.6 times as dense moved 9 barriers by 0.01 eV on average (0.4% of their size, and 0.03 eV at most), and 21 vacancies' formation energies by 0.03 eV on average (1.4% of their size, and 0.13 eV at most). Cells of twice the size moved 14 barriers by 0.09 eV on average (3.0% of their size, and 0.39 eV at most), and 12 vacancies' formation energies by 0.07 eV on average (2.3% of their size, and 0.29 eV at most). VASP in our DFT code's place moved 7 barriers by 0.01 eV on average (0.3% of their size, and 0.02 eV at most), and 4 vacancies' formation energies by 0.01 eV on average (0.3% of their size, and 0.02 eV at most). The search can miss a lower path or form. Of 53 routes that a test searched again, twice as hard and with other potentials, 4 ended with a saddle or a resting form over 0.1 eV lower, and 2 with one that much higher, by up to 23% of the barrier. Binding energies are less sure in proportion. The denser mesh moved 7 of them by 0.03 eV on average (9% of their size, and 0.06 eV at most), and the larger cells moved 10 by 0.04 eV (10%, and 0.14 eV at most).", "host": {"name": "Ti₅Si₃", "structure": "Mn₅Si₃ type", "space_group": "P6_3/mcm (193)", "r²SCAN lattice constants, Å": [7.444, 7.444, 5.113], "r²SCAN bulk modulus, GPa": 148, "supercell": "144 sites, at least 12.89 Å from their images", "formation energy, eV per atom": {"r²SCAN": -0.81, "PBEsol": -0.84, "RPBE": -0.75, "optB86b-vdW": -0.78}, "r²SCAN chemical potentials, in eV from the pure elements'": {"Ti-rich": {"Ti": 0.0, "Si": -2.17}, "Si-rich": {"Ti": -1.3, "Si": 0.0}}}, "values": {"migration barrier, eV": {"r²SCAN": 2.72, "PBEsol": 2.74, "RPBE": 2.47, "optB86b-vdW": 2.64}, "vacancy's formation energy, eV": {"against pure Ti": {"r²SCAN": 2.87, "PBEsol": 3.0, "RPBE": 2.67, "optB86b-vdW": 2.83}, "Ti-rich": {"r²SCAN": 2.87, "PBEsol": 3.0, "RPBE": 2.67, "optB86b-vdW": 2.83}, "Si-rich": {"r²SCAN": 1.56, "PBEsol": 1.66, "RPBE": 1.47, "optB86b-vdW": 1.58}}, "activation energy with equilibrium vacancies, eV": {"Ti-rich": {"r²SCAN": 5.32, "PBEsol": 5.48, "RPBE": 4.9, "optB86b-vdW": 5.22}, "Si-rich": {"r²SCAN": 4.02, "PBEsol": 4.13, "RPBE": 3.7, "optB86b-vdW": 3.98}}, "binding energy of the lowest pair, eV": {"r²SCAN": 0.26, "PBEsol": 0.27, "RPBE": 0.24, "optB86b-vdW": 0.24}, "activation energy at a fixed concentration of vacancies, eV": {"r²SCAN": 2.46, "PBEsol": 2.47, "RPBE": 2.23, "optB86b-vdW": 2.39}, "the path's highest hop that moves the guest": {"in which": "the guest moves 3.0 Å", "its top over the lowest pair, eV": {"r²SCAN": 1.13, "PBEsol": 1.31, "RPBE": 1.05, "optB86b-vdW": 1.14}}, "directions": "That barrier is for travel along [0 0 1] or any equivalent. A vacancy that goes further than 5.7 Å from the guest wasn't tried, and might open more directions at that barrier.", "migration barrier in all three dimensions (an upper bound), eV": {"r²SCAN": 3.2, "PBEsol": 3.15, "RPBE": 2.98, "optB86b-vdW": 3.15}, "agreement": "r²SCAN, PBEsol, RPBE and optB86b-vdW put the migration barrier from 2.47 to 2.74 eV, a spread of 10% of r²SCAN's value."}, "rates": {"about": "Each is log₁₀ of a rate in s⁻¹, as ν exp(−E/kT) with that functional's energy. ν is 5.4 THz, the frequency in a sine-shaped well of the limiting hop's r²SCAN height, length and mass. That leaves out the entropy and the number of equivalent hops, which can add two or more decades, and an error of 0.1 eV is 0.75 decades at 400 °C.", "one pair's passages over the highest saddle": {"100 °C": {"r²SCAN": -24.0, "PBEsol": -24.3, "RPBE": -20.7, "optB86b-vdW": -22.9}, "400 °C": {"r²SCAN": -7.6, "PBEsol": -7.8, "RPBE": -5.8, "optB86b-vdW": -7.0}, "800 °C": {"r²SCAN": -0.0, "PBEsol": -0.2, "RPBE": 1.1, "optB86b-vdW": 0.4}}}, "the lowest form, in r²SCAN": {"form": "The guest is on a site of Ti, 0.18 Å from its centre. Empty site: Ti (3.2 Å from the guest).", "guest's nearest atoms' distances, Å": {"Si": [2.56, 2.58, 2.87, 2.92, 2.98], "Ti": [3.02, 3.07, 3.08, 3.11, 3.12, 3.12, 3.16, 3.2, 3.22]}, "guest's moment, μB": 0.0, "relaxation volume, Å³": -6.1, "atoms around the guest (x y z from it, Å)": "Si 2.10 1.46 -0.02; Si -2.34 -1.10 -0.02; Si 0.64 -1.12 2.56; Si 1.43 -2.55 0.05; Si 0.62 -1.11 -2.70; Ti 0.04 3.02 -0.03; Ti -2.70 1.46 -0.03; Ti 0.97 1.44 2.54; Ti 0.97 1.44 -2.58; Ti -1.78 -0.16 2.56; Ti 2.81 -0.74 -1.15; Ti -1.78 -0.15 -2.60; Ti -0.81 -2.81 -1.30; Ti -0.84 -2.83 1.27"}, "the highest saddle, in r²SCAN": {"on a hop in which": "an atom of Ti moves 3.06 Å", "that atom's nearest atoms' distances, Å": {"Si": [2.4, 2.41, 2.52], "Ti": [2.72], "Au": [2.81]}, "guest's nearest atoms' distances, Å": {"Si": [2.55, 2.71, 2.76, 3.22], "Ti": [2.81, 2.81, 2.84, 2.86, 2.88, 3.21, 3.24]}, "guest's moment, μB": 0.0, "relaxation volume, Å³": 3.9, "atoms around the guest (x y z from it, Å)": "Si 2.22 1.16 -0.45; Si -2.35 -1.36 -0.02; Si 0.74 -1.38 2.28; Ti 1.18 1.19 2.25; Ti -1.05 -1.66 -2.01; Ti 0.22 2.80 -0.43; Ti -2.57 1.17 -0.41; Ti -1.67 -0.42 2.30; Ti 2.92 -1.02 0.84; Si 1.50 -2.79 -0.55; Ti -0.67 -3.08 0.75; Ti 1.10 1.12 -3.00"}, "path": {"about": "Energies here are r²SCAN's with the quicker settings, over form A, which is the lowest with the final ones. These hops can be repeated without end, and each round advances the guest by 2.56 Å along [0 0 1] on average.", "forms": {"A": {"energy, eV": 0.0, "form": "The guest is on a site of Ti, 0.18 Å from its centre. Empty site: Ti (3.2 Å from the guest)."}, "B": {"energy, eV": 0.78, "form": "The guest is on a site of Ti, 0.19 Å from its centre. Empty site: Ti (3.1 Å from the guest)."}}, "hops": [{"from": "A", "to": "B", "in which": "an atom of Ti moves 3.06 Å", "top, eV": 2.68}, {"from": "B", "to": "B", "in which": "the guest moves 3.0 Å", "top, eV": 1.14}, {"from": "B", "to": "A", "in which": "an atom of Ti moves 3.06 Å", "top, eV": 2.68}, {"from": "A", "to": "A", "in which": "an atom of Ti moves 2.26 Å", "top, eV": 1.48}]}, "run_times": ["r²SCAN relaxation of the perfect supercell, in our DFT code (144 atoms): 132 s on 16 vCPUs (AMD EPYC).", "r²SCAN single points at the full cutoff, on the fine mesh with a search for lower electronic states, and on the coarse mesh, in our DFT code, 7 runs (143 to 144 atoms): 1,451 to 4,409 s each on 32 vCPUs (AMD EPYC, Intel Xeon).", "single points in PBEsol, RPBE, optB86b-vdW, in our DFT code, 4 runs (143 to 144 atoms): 262 to 4,103 s each on 8 vCPUs (AMD EPYC, Intel Xeon).", "relaxations of a reference crystal or molecule in each functional, in our DFT code, 8 runs (2 to 16 atoms): 6 to 35 s each on 8 vCPUs (AMD EPYC).", "a search for forms and paths with the learned potential PET-OMat-S 1.0, which only proposes structures (143 atoms): 925 s on 8 vCPUs (AMD EPYC).", "a stretch of the search for the lowest path, which is many r²SCAN relaxations and elastic bands, in our DFT code, 2 runs (143 atoms): 2,118 to 3,065 s each on 16 vCPUs (AMD EPYC).", "a search for single sites' forms with the learned potential PET-OMat-S 1.0, which only proposes structures, 2 runs (143 to 144 atoms): 213 to 348 s each on 4 vCPUs (AMD EPYC).", "r²SCAN relaxations of one site, in our DFT code, 2 runs (143 to 144 atoms): 418 to 1,267 s each on 8 vCPUs (AMD EPYC)."]}